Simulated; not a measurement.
{"formula": "Mn2Pd3Sb", "space_group": "P-3m1", "property": "orbital make-up of the electronic states", "method": {"name": "r²SCAN, with Löwdin's projections of the states", "program": "our DFT code", "known_error": "In our tests on 61 crystals, our DFT code and VASP agreed within 0.05 eV on a centre and 1 point on a share nine times in ten, but another choice of orbitals often changes a share by 10 to 60% of itself, and typically moves a centre by 0.1 eV, or by 0.3 for an early metal's d and 0.7 for a metal's p."}, "notes": ["Our DFT code projects the states on free atoms' orbitals, made orthogonal by Löwdin's method, and our own script averages over energy, so counts and shares are approximate.", "A shell's centre is the mean energy of the middle 80% of its filled states, over all its element's atoms, and its marks are the means around their 10% and 90% points. Its count includes its share of the bonds, so a formally empty shell has one too.", "Energies are from the Fermi level, and states are counted down to −12 eV, or −17 for Sb 5s and Sb 5p. A shell may have gaps between its marks, so its centre is a mean and needn't be a level. Weight in a distant band can pull a mark far out, and the centre too.", "Densities of states are of both spins, and are converged to about 5%, except beside narrow peaks and in dips. Those at the Fermi level are averaged over about 0.1 eV, so beside a steep edge they take in its tail.", "The rest of the states lies in shells that aren't named, such as most elements' outer s, or in no orbital, as between the atoms. Most metals' empty p shells aren't projected on, so their neighbours' counts and shares take in part of that weight.", "These states are calculated without spin–orbit coupling, which would split Sb 5p.", "The remaining notes are on the crystal's structure and ground state.", "r²SCAN can give a metal moments that are too large, or that the real one lacks, and can choose the wrong order.", "r²SCAN's large moments on Mn made several metals' volumes over 5% too large in our tests."], "values": {"filled_shells": {"Mn 3d": {"electrons_per_atom": 5.4, "centre_eV": -3.48, "lower_mark_eV": -5.0, "upper_mark_eV": -1.8}, "Pd 4d": {"electrons_per_atom": 9.4, "centre_eV": -3.43, "lower_mark_eV": -5.2, "upper_mark_eV": -1.7}, "Sb 5s": {"electrons_per_atom": 1.6, "centre_eV": -10.34, "lower_mark_eV": -11.5, "upper_mark_eV": -2.8}, "Sb 5p": {"electrons_per_atom": 3.7, "centre_eV": -4.34, "lower_mark_eV": -6.7, "upper_mark_eV": -0.6}}, "states_at_the_fermi_level_per_eV_per_atom": 0.37, "mean_states_per_eV_per_atom_in_ranges_from_the_fermi_level": {"−1.5 to 0 eV": 0.46, "−0.3 to 0 eV": 0.41, "0 to 0.3 eV": 0.34, "0 to 1.5 eV": 0.41}, "shares_at_the_fermi_level_percent": {"Pd 4d": 27, "Mn 3d": 21, "Sb 5p": 20, "Sb 5s": 4, "the rest": 28}, "states_at_the_fermi_level_per_eV_per_atom_of_its_element": {"Mn 3d": 0.23, "Pd 4d": 0.2, "Sb 5s": 0.092, "Sb 5p": 0.45}}, "structure": {"cell": {"a": 4.487, "c": 11.093}, "sites": [["Mn", "1a", 0, 0, 0], ["Mn", "1b", 0, 0, 0.5], ["Mn", "2d", "1/3", "2/3", 0.1576], ["Pd", "2c", 0, 0, 0.2446], ["Pd", "2d", "1/3", "2/3", 0.4184], ["Pd", "2d", "1/3", "2/3", 0.9196], ["Sb", "2d", "1/3", "2/3", 0.6713]], "relaxed_in": "r²SCAN", "starting_structure": "a calculated one from the Alexandria database"}, "ground_state": {"method": "r²SCAN", "program": "our DFT code", "energy_above_hull_meV_per_atom": 48, "magnetic_order": "ferrimagnetic"}, "notes_on_the_results": {"notes": ["Within 1.5 eV of the Fermi level the density of states, per eV and atom and averaged over about 0.1 eV, is highest (0.63) at −1.05 eV. It stays above half of that from −1.28 to +0.23 eV. Within 1.5 eV of the Fermi level it is lowest (0.29) at +0.35 eV."]}, "run_times": {"this_property": ["Our DFT code, r²SCAN single point with density of states (12 atoms, 324 k-points, 1,734-point k-mesh for the density of states, spin-polarised): 83 s on 16 vCPUs (Intel Xeon)."]}}